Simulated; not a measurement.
{"formula": "Sb3Te", "space_group": "Pmm2", "property": "optical response and colour of a metal", "method": {"name": "r²SCAN+rVV10", "program": "dft", "known_error": "In our tests on 21 metals, its reflectance near 633 nm missed the measured one by 4 percentage points in the median, but by 19 to 28 in copper, TiN and AuAl₂, and in an earlier test by 38 in VN."}, "notes": ["The spectrum is that of independent particles, without local fields or spin–orbit coupling. The free electrons' damping isn't calculated, but taken as 0.1 eV. The transitions between bands are smeared by 0.1 eV, and their lifetimes, which would smooth peaks and dips, are left out.", "A reflectance is a flat surface's at normal incidence, and the colour is that of its mirror reflection in daylight. They and ε are means over polarisations. The film is free-standing and has that mean ε, and the sunlight is AM1.5G. The sphere is far smaller than the wavelength, and a value for a range is a mean over photon energy.", "The lowest plasmon is taken as the first energy at which ε₁ rises through zero with an ε₂ under 2, or under 5 if that zero is sharp. The strongest peak of energy loss can lie far higher."], "values": {"unscreened_plasma_energy_of_free_electrons_eV": 7.53, "least_unscreened_plasma_energy_over_polarisations_eV": 6.31, "polarisation_of_plasmon_and_onset": "along b", "lowest_plasmon_eV": 5.31, "interband_onset_eV": null, "reflectance_percent": {"450 nm": 85, "550 nm": 84, "633 nm": 84, "650 nm": 85}, "permittivity_at_633_nm": {"ε1": -31, "ε2": 18}, "interband_ε2": {"0.5 eV": 97, "0.75 eV": 96, "1 eV": 49, "1.25 eV": 62, "1.5 eV": 33, "2 eV": 17, "3 eV": 5.0, "5 eV": 1.7}, "plasmonic_quality_−ε1/ε2_at_633_nm": 1.7, "colour_CIELAB": {"L*": 94, "a*": 0, "b*": 0, "C*": 1}, "sunlight_absorbed_by_an_opaque_piece_percent": 15, "daylight_through_a_10_nm_film_percent": 17, "width_of_hyperbolic_range_eV": 0.0, "absorption_of_a_small_sphere_in_water_um2_per_um3": {"400 to 700 nm": 6.4, "700 to 1350 nm": 1.4}, "mean_interband_ε2_from_800_to_2500_nm": 66}, "structure": {"cell": {"a": 4.227, "b": 6.231, "c": 4.609}, "sites": [["Sb", "1a", 0, 0, 0], ["Sb", "1b", 0, 0.5, 0.0289], ["Sb", "1c", 0.5, 0, 0.563], ["Te", "1d", 0.5, 0.5, 0.5304]], "relaxed_in": "r²SCAN+rVV10", "starting_structure": "a calculated one from the Alexandria database"}, "ground_state": {"method": "r²SCAN+rVV10", "program": "dft", "energy_above_hull_meV_per_atom": 86, "magnetic_order": "none"}, "notes_on_the_results": {"notes": ["The free electrons' plasma energy is 7.53 eV (6.3 along a, 8.8 along b and 7.2 along c). The plasmon is given for light polarised along b, where the crystal conducts best. With the transitions between bands, the lowest plasmon lies at 5.31 eV, where that polarisation's ε₁ rises through zero and ε₂, with the free electrons' part, is 1.6. By axis, the lowest plasmons are: none under 8 eV (a zero at 5.20 eV is too damped) along a, 5.31 eV along b and none under 8 eV (a zero at 5.76 eV is too damped) along c.", "Up to 8 eV, the mean ε₂ of the transitions between bands has a local peak of 6.0 at 6.3 eV. For light polarised along b, the ε₂ of the transitions between bands is already over 1 at 0.3 eV, the lowest energy that is looked at, so no onset is given. But it falls under 1 higher up. Counting only energies below 5 eV, it stays there longest from 4.32 eV, and that stretch ends at 4.78 eV. A clear window, in which it stays under 1 just above the plasmon, is looked for only where the plasmon lies under 5 eV.", "At 633 nm, depending on the polarisation, it reflects 81% along a, 91% along b and 82% along c, a contrast of 9 points by the unrounded values.", "Between 0.5 and 5 eV, a small sphere of it in water absorbs with its most prominent peak at 4.51 eV, where its cross-section for each volume is 285 μm² per μm³ and ε is −3.4 + 1.0i for the polarisation that absorbs most. The sphere's plasmon needs ε₁ near −3.5 and a small ε₂.", "From 5.20 eV to 5.75 eV, ε₁ is negative for one polarisation and positive for another, and that is the widest of several such stretches. But to count as hyperbolic it has to be larger in size than ε₂ in both, and no such range is 0.05 eV wide. Within that stretch it comes nearest at 5.47 eV, where ε is 0.88 + 3.0i along a, 0.63 + 1.8i along b and −0.88 + 2.3i along c."]}, "run_times": {"this_property": ["r²SCAN+rVV10 single point with independent-particle optics (4 atoms, 480 k-points, 240-point k-mesh for the optics, 67 bands, k·p interpolation between the k-points): 79 s on 4 vCPUs (AMD EPYC)."]}}